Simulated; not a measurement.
{"material": "amorphous SiO₂/largely crystalline HfO₂ with an oxide layer of C, at 3.6×10¹⁴ cations/cm²", "family": "thinner and thicker dipole layers between amorphous silica and largely crystalline hafnia", "design": {"dopant": "C", "codopant": null, "share": 50, "cations": 4}, "added_cations_1e14_per_cm2": {"C": 3.63}, "method": "Learned potentials made this structure. NEP89 quenched the two films, and PET-MAD relaxed them, and then, with every mass set to 25 u, melted the middle of the stack at 5000 K, held it at 3200 K for 4.5 ps, cooled it to 1400 K in 9 ps and then to 100 K, and relaxed it. r²SCAN at 500 eV (PAW, Γ point, dipole correction) then relaxed it for up to 12 steps, towards 0.12 eV/Å. Atoms tagged 0 stayed where the potentials put them, and those tagged 2 moved as one body. The undoped stacks' and crystalline oxides' values were calculated beforehand in the DFT code, with the same PAW files. A threshold shift is the vacuum step of a blank, which is the same stack with a layer of HfO₂, less this stack's. In trials with C alone, at eight cations a cell, no chain of bonds joined the silica to the hafnia in 12 of 16 cells. The shift of such a cell is that of two separate faces with the oxide between them, and not of a bonded gate stack. About half of the carbon was free CO₂. The blank's layer has as many cations as this one. What HSE06 adds to the blank is taken from a blank with eight. No cell was tested for whether bonds still join the silica to the hafnia.", "check_against_measurements": "At this dose the method failed its check. With La, Al and Y, mean shifts from the blank were 0.165 V off, where predicting no shift gives 0.166, though the three came out in the measured order. From the stack with no layer, which wasn't the check's zero, they were 0.05 V off. The measured values were interpolated or scaled from other doses, and the other elements and quantities are unchecked at this one. No measured shift was compared for C.", "limits": "There is no silicon channel, gate metal or fixed charge, and the layer was put at the interface by hand. The potentials have no explicit long-range electrostatics. PET-MAD's energies favour large dipoles more than r²SCAN's do, so it probably exaggerates differences between layers. The slab's free faces can set its gap. The melt's height is fixed by an assumed volume for each oxide, which the added thickness mostly repeats.", "note": "This is one small glass. Its step scatters from glass to glass by 0.6 to 1.2 V, depending on the layer, so only the mean of many is a prediction. A state's shares are as the DFT code divides it among the atoms, and another division would give other shares.", "zero_of_the_shifts": "The blank only adds HfO₂ to HfO₂, which should shift nothing, yet its vacuum step lies 0.21 ± 0.05 V from that of the stack with no layer, for an unknown cause. So the zero of these shifts is unsure by about that much, and those from the blank were mostly more negative than the measured ones.", "r2SCAN": {"vacuum_step_hafnia_less_silica_eV": -1.275, "slab_gap_eV": 4.285, "highest_filled_state_shares": {"Si": 0.0, "O": 0.95, "Hf": 0.05, "C": 0.0}, "lowest_empty_state_shares": {"Si": 0.0, "O": 0.42, "Hf": 0.58, "C": 0.0}, "threshold_shift_V": -0.889, "largest_force_left_eV_per_angstrom": 0.194, "dopants": {"C": {"effective_coordination_number": 2.22, "oxygen_bond_angstrom": 1.191, "share_of_its_oxygens_on_Si": 0.0, "share_of_its_oxygens_on_Hf": 0.44}}, "Si_O_Si_bridges": 47, "oxygens_on_one_Si": 2, "O_O_bonds": 0}, "structure_from_the_learned_potentials": {"cell_angstrom": [10.5, 10.5, 28.0], "elements": "Si Si O O Si O Si O O O O O Si O O O Si O O O O Si O O Si O O O O O Si O O O O O O Si O O Si O O O Si O O O O O O Si O Si O O O Si O Si Si O Si Si Si Si Si O Si O Si O O O O Hf O Hf O O Hf O O Hf Hf Hf O Hf Hf O Hf O O O O O O O O Hf Hf O O O Hf Hf O Hf O O O O O Hf O O Hf Hf O O O Hf O O O O O Hf O O O Hf Hf O O O O Hf Hf Hf O O O O O O C O C O C O C O O O", "tags": "111011001010100101001111001110011000111011100111001000000111101000000110222122221111121121111222212122212212221121122211112111211122212211212121111111111111", "positions_angstrom": [[9.812, 7.481, 11.38], [9.981, 4.627, 11.057], [9.533, 7.6, 9.778], [8.092, 8.083, 7.508], [0.21, 2.876, 8.807], [8.389, 7.67, 12.151], [3.524, 4.917, 7.533], [3.116, 3.634, 6.589], [1.686, 9.748, 10.066], [4.098, 6.416, 5.042], [4.193, 3.201, 11.123], [0.769, 2.7, 5.612], [1.263, 9.89, 11.642], [2.774, 8.664, 6.012], [2.64, 6.227, 7.174], [7.649, 1.428, 9.444], [5.498, 5.743, 5.674], [0.241, 4.286, 9.646], [1.29, 6.825, 5.086], [4.812, 10.078, 5.606], [3.89, 8.418, 10.294], [4.499, 4.566, 10.291], [0.014, 6.035, 11.658], [3.73, 0.567, 10.531], [6.309, 0.128, 5.8], [5.06, 5.32, 7.18], [5.693, 8.079, 12.189], [4.382, 5.928, 11.092], [3.425, 4.579, 9.087], [6.863, 2.955, 7.243], [2.055, 2.389, 6.569], [5.175, 2.01, 9.007], [3.39, 7.27, 12.892], [10.346, 6.828, 7.427], [1.585, 2.335, 8.127], [8.13, 5.674, 8.521], [5.279, 3.37, 14.747], [7.394, 0.723, 10.888], [6.014, 1.327, 11.477], [6.619, 6.899, 5.618], [10.036, 1.8, 11.463], [10.232, 1.77, 9.862], [6.824, 6.98, 10.218], [3.594, 10.123, 8.041], [2.75, 7.057, 5.781], [8.362, 4.8, 10.923], [6.045, 4.486, 9.781], [7.297, 9.613, 10.737], [6.418, 1.572, 5.041], [9.166, 7.465, 5.186], [8.597, 1.174, 11.855], [3.431, 10.082, 6.434], [10.021, 4.987, 5.675], [7.791, 7.989, 5.9], [2.642, 0.963, 6.071], [6.151, 4.342, 5.066], [6.517, 0.387, 7.385], [4.297, 7.459, 11.587], [0.229, 8.67, 11.912], [3.264, 9.796, 9.638], [4.754, 1.788, 10.563], [9.66, 3.036, 7.596], [7.305, 5.464, 9.882], [9.029, 7.041, 8.347], [10.364, 6.546, 5.816], [6.956, 3.012, 5.61], [6.589, 1.735, 8.27], [8.534, 3.008, 5.214], [9.867, 3.431, 6.021], [10.206, 3.325, 12.011], [7.06, 8.126, 11.342], [7.341, 9.453, 5.347], [5.997, 7.445, 22.953], [8.39, 9.194, 20.946], [3.19, 0.444, 22.901], [2.511, 8.408, 14.187], [5.668, 2.195, 21.142], [9.807, 0.441, 21.431], [5.997, 0.445, 22.954], [3.14, 9.196, 20.944], [0.242, 7.513, 16.846], [7.396, 0.381, 18.794], [3.859, 1.533, 17.038], [0.131, 3.776, 17.474], [8.49, 5.955, 18.79], [7.141, 9.194, 22.531], [1.72, 7.346, 18.435], [8.335, 9.116, 18.732], [4.555, 7.445, 21.427], [1.035, 4.106, 15.499], [1.255, 9.368, 19.162], [9.294, 2.344, 17.264], [4.613, 0.72, 19.324], [5.668, 5.694, 21.141], [3.139, 2.196, 20.944], [0.748, 0.441, 22.957], [3.139, 5.698, 20.944], [9.311, 4.021, 19.24], [8.438, 3.946, 22.905], [5.701, 7.171, 17.778], [1.893, 5.692, 22.532], [5.997, 3.946, 22.955], [0.418, 9.193, 21.144], [2.376, 9.732, 12.773], [7.142, 5.694, 22.532], [1.893, 2.192, 22.531], [3.305, 9.583, 15.544], [7.142, 2.194, 22.532], [0.747, 3.943, 22.959], [3.188, 3.944, 22.9], [0.976, 9.441, 17.166], [6.413, 2.471, 17.804], [8.389, 2.196, 20.947], [3.294, 2.354, 18.841], [0.964, 7.565, 15.037], [3.189, 7.445, 22.903], [9.805, 7.442, 21.432], [4.556, 3.946, 21.427], [1.848, 3.94, 18.528], [9.983, 10.432, 19.3], [7.019, 5.65, 17.577], [3.092, 5.797, 18.735], [0.417, 5.692, 21.145], [7.198, 7.536, 19.215], [9.965, 5.666, 17.293], [4.451, 7.233, 19.348], [0.417, 2.193, 21.146], [8.058, 2.28, 18.742], [2.095, 0.585, 18.639], [4.097, 6.12, 17.111], [0.749, 7.442, 22.956], [1.894, 9.191, 22.53], [9.805, 3.942, 21.432], [9.796, 7.604, 19.328], [8.438, 7.445, 22.906], [8.439, 0.443, 22.904], [1.268, 2.226, 16.543], [5.65, 0.574, 17.651], [4.557, 0.446, 21.428], [2.228, 0.408, 16.507], [5.668, 9.195, 21.141], [6.026, 9.107, 17.312], [8.389, 5.696, 20.946], [4.293, 4.011, 19.317], [2.326, 2.408, 14.616], [5.924, 1.216, 15.314], [9.703, 0.235, 14.948], [8.978, 8.377, 16.987], [1.602, 2.956, 15.431], [0.632, 0.815, 12.049], [8.521, 4.271, 14.284], [8.161, 3.168, 14.276], [5.604, 2.308, 15.026], [8.56, 0.219, 14.972], [8.887, 5.368, 14.3], [0.371, 0.242, 14.895]]}, "structure_after_r2SCAN": {"cell_angstrom": [10.5, 10.5, 28.0], "elements": "Si Si O O Si O Si O O O O O Si O O O Si O O O O Si O O Si O O O O O Si O O O O O O Si O O Si O O O Si O O O O O O Si O Si O O O Si O Si Si O Si Si Si Si Si O Si O Si O O O O Hf O Hf O O Hf O O Hf Hf Hf O Hf Hf O Hf O O O O O O O O Hf Hf O O O Hf Hf O Hf O O O O O Hf O O Hf Hf O O O Hf O O O O O Hf O O O Hf Hf O O O O Hf Hf Hf O O O O O O C O C O C O C O O O", "tags": "111011001010100101001111001110011000111011100111001000000111101000000110222122221111121121111222212122212212221121122211112111211122212211212121111111111111", "positions_angstrom": [[9.841, 7.489, 11.374], [9.985, 4.637, 11.05], [9.55, 7.608, 9.772], [8.092, 8.083, 7.508], [0.208, 2.875, 8.81], [8.419, 7.683, 12.144], [3.524, 4.917, 7.533], [3.116, 3.634, 6.589], [1.671, 9.786, 10.068], [4.098, 6.416, 5.042], [4.189, 3.246, 11.133], [0.769, 2.7, 5.612], [1.264, 9.913, 11.652], [2.774, 8.664, 6.012], [2.64, 6.227, 7.174], [7.651, 1.444, 9.441], [5.498, 5.743, 5.674], [0.236, 4.293, 9.636], [1.29, 6.825, 5.086], [4.812, 10.078, 5.606], [3.892, 8.485, 10.337], [4.472, 4.628, 10.319], [0.026, 6.038, 11.653], [3.683, 0.641, 10.502], [6.309, 0.128, 5.8], [5.06, 5.32, 7.18], [5.737, 8.116, 12.182], [4.321, 5.99, 11.126], [3.421, 4.608, 9.093], [6.863, 2.955, 7.243], [2.055, 2.389, 6.569], [5.183, 2.041, 9.006], [3.481, 7.403, 12.999], [10.346, 6.828, 7.427], [1.585, 2.335, 8.127], [8.13, 5.674, 8.521], [5.889, 3.179, 14.681], [7.382, 0.755, 10.889], [5.986, 1.331, 11.462], [6.619, 6.899, 5.618], [10.018, 1.823, 11.484], [10.242, 1.78, 9.884], [6.849, 7.016, 10.208], [3.594, 10.123, 8.041], [2.75, 7.057, 5.781], [8.366, 4.817, 10.92], [6.019, 4.548, 9.817], [7.339, 9.645, 10.741], [6.418, 1.572, 5.041], [9.166, 7.465, 5.186], [8.556, 1.256, 11.864], [3.431, 10.082, 6.434], [10.021, 4.987, 5.675], [7.791, 7.989, 5.9], [2.642, 0.963, 6.071], [6.151, 4.342, 5.066], [6.517, 0.387, 7.385], [4.309, 7.527, 11.631], [0.275, 8.657, 11.925], [3.25, 9.838, 9.645], [4.737, 1.833, 10.558], [9.66, 3.036, 7.596], [7.306, 5.49, 9.888], [9.029, 7.041, 8.347], [10.364, 6.546, 5.816], [6.956, 3.012, 5.61], [6.589, 1.735, 8.27], [8.534, 3.008, 5.214], [9.867, 3.431, 6.021], [10.219, 3.348, 12.013], [7.097, 8.157, 11.336], [7.341, 9.453, 5.347], [6.61, 7.699, 23.339], [9.002, 9.448, 21.332], [3.802, 0.698, 23.286], [2.741, 8.662, 14.276], [6.281, 2.449, 21.528], [10.419, 0.695, 21.817], [6.609, 0.699, 23.339], [3.753, 9.45, 21.329], [0.881, 7.757, 17.243], [8.041, 0.631, 19.031], [4.446, 1.692, 17.349], [0.651, 3.995, 17.87], [9.11, 6.221, 19.181], [7.754, 9.448, 22.916], [2.35, 7.542, 18.839], [9.052, 9.402, 19.126], [5.168, 7.699, 21.812], [1.379, 4.005, 15.748], [1.95, 9.63, 19.557], [9.686, 2.71, 17.615], [5.236, 0.945, 19.711], [6.281, 5.948, 21.527], [3.752, 2.45, 21.33], [1.36, 0.696, 23.342], [3.752, 5.952, 21.33], [9.935, 4.265, 19.64], [9.05, 4.2, 23.291], [6.288, 7.388, 18.155], [2.505, 5.946, 22.917], [6.609, 4.2, 23.341], [1.03, 9.447, 21.529], [2.418, 9.819, 12.744], [7.755, 5.948, 22.917], [2.505, 2.446, 22.917], [3.702, 9.851, 15.494], [7.754, 2.448, 22.917], [1.36, 4.197, 23.345], [3.8, 4.199, 23.285], [1.731, 9.626, 17.544], [6.859, 2.725, 18.226], [9.002, 2.45, 21.333], [3.917, 2.576, 19.204], [1.458, 7.689, 15.397], [3.802, 7.699, 23.288], [10.418, 7.696, 21.817], [5.169, 4.2, 21.813], [2.458, 4.126, 18.809], [10.653, 10.681, 19.682], [7.631, 5.841, 18.027], [3.699, 6.001, 19.121], [1.03, 5.947, 21.53], [7.837, 7.85, 19.511], [10.581, 5.906, 17.671], [5.072, 7.448, 19.734], [1.029, 2.447, 21.532], [8.521, 2.593, 19.123], [2.734, 0.834, 19.059], [4.714, 6.294, 17.507], [1.362, 7.696, 23.342], [2.506, 9.445, 22.916], [10.418, 4.196, 21.818], [10.432, 7.848, 19.71], [9.051, 7.699, 23.292], [9.051, 0.697, 23.29], [1.618, 2.248, 17.037], [6.228, 0.767, 18.026], [5.169, 0.7, 21.814], [2.87, 0.601, 16.745], [6.28, 9.45, 21.526], [6.367, 9.315, 17.6], [9.002, 5.951, 21.332], [4.887, 4.244, 19.724], [2.561, 2.132, 15.083], [6.634, 1.235, 15.709], [10.054, -0.071, 14.925], [9.653, 8.693, 17.36], [1.864, 2.842, 15.846], [0.568, 0.801, 12.095], [9.008, 4.199, 14.649], [8.875, 3.043, 14.691], [6.259, 2.224, 15.2], [8.924, -0.14, 14.724], [9.137, 5.351, 14.605], [0.71, 0.003, 15.098]]}, "run_times": ["melt and quench of 2 cells with the learned potential PET-MAD, 64 runs (156 atoms): 2,138 to 4,787 s each on 4 vCPUs (AMD EPYC, Intel Xeon).", "r²SCAN relaxation, 121 runs (156 atoms): 128 to 679 s each on 16 vCPUs (AMD EPYC, Intel Xeon).", "HSE06 single point, 3 runs (156 atoms): 426 to 552 s each on 16 vCPUs (AMD EPYC)."]}